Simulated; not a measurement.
{"formula": "Ru2HfSi", "space_group": "Fm-3m", "property": "point defect", "of": {"defect": "Hf vacancy"}, "method": {"name": "HSE06 supercell at one k-point, with the atoms held where r²SCAN left them after a search in PBEsol, and corrected for its size", "program": "VASP 6.6.1, with our DFT code for the band gap and the permittivities, and pydefect 0.10.1 for the correction"}, "notes": ["The remaining notes are on the crystal's structure and ground state.", "In an intermetallic compound, boride, carbide or silicide of a transition metal, the gap in r²SCAN can be too wide as well as too narrow."], "caution": "Some of these results are doubtful; see the notes after them.", "structure": {"cell": {"a": 6.146}, "sites": [["Ru", "8c", 0.25, 0.25, 0.25], ["Hf", "4a", 0, 0, 0], ["Si", "4b", 0.5, 0.5, 0.5]], "relaxed_in": "r²SCAN", "starting_structure": "a calculated one from the Open Quantum Materials Database"}, "values": {"host_band_gap_eV": 0.84, "stable_charges": null, "transition_levels": [{"charges": "0/-1", "above_valence_band_eV": null, "below_conduction_band_eV": null}, {"charges": "-1/-2", "above_valence_band_eV": null, "below_conduction_band_eV": null}, {"charges": "-2/-3", "above_valence_band_eV": null, "below_conduction_band_eV": null}, {"charges": "-3/-4", "above_valence_band_eV": null, "below_conduction_band_eV": null}]}, "ground_state": {"method": "r²SCAN", "program": "our DFT code", "energy_above_hull_meV_per_atom": 0, "magnetic_order": "none"}, "notes_on_the_results": {"notes": ["Charges from +4 to −4 were calculated, in a supercell of 52 atoms whose images lie 9.7 Å apart. There, at one mean-value k-point, away from Γ, VASP relaxed 25 defect structures with PBEsol, and then, with r²SCAN, the best at each charge that the defect held. A relaxation stops, often at its first step in the second functional, once it is predicted to gain under 4 meV more in the first or 8 meV in the second, and that gain is counted. One that runs out of steps may have up to 50 meV left. The size correction (after Kumagai and Oba) uses a static permittivity of 54. Across a direct gap of only 0.43 eV that permittivity may be too large, and so the correction too small.", "VASP then ran HSE06 on one of the defect's structures and on the perfect cell, with the atoms held. Those are the states that were stable in r²SCAN or might become so, and the hybrid hasn't tested any other charge. The valence-band top is the perfect cell's highest level, moved by r²SCAN's step from its k-point to the true top, and the gap of 0.8 eV is HSE06's by our DFT code. These values leave out spin–orbit coupling, which narrows the ground state's gap by 0.04 eV.", "As the Fermi level rises through the gap, the defect's charge seems to go from 0 to −1, then −2, then −3, then −4. (0/−1) isn't settled: at a charge of 0, a further hole may well be held like the one before it, but this method can't show by how much. (−1/−2) isn't settled: at a charge of −1, a further hole may well be held like the one before it, but this method can't show by how much. (−2/−3) isn't settled: at a charge of −2, a further hole may well be held like the one before it, but this method can't show by how much. (−3/−4) isn't settled: at a charge of −3, its hole might trap itself in so polar a crystal, and no distortion that would trap it was calculated. It isn't known whether the defect can turn positive.", "Counting from the valence-band top, the study from r²SCAN's energies, in the same gap, has (0/−1) not settled; (−1/−2) not settled; (−2/−3) not settled; (−3/−4) not settled. Not all of that study's levels are settled.", "At a charge of −4, its 8 nearest Ru (at first 2.66 Å away) move about 0.05 Å inwards, and its 6 nearest Si (at first 3.07 Å away) move about 0.1 Å inwards."], "on_the_method": {"known_error": "This sort of defect wasn't checked systematically, but donors' levels deeper than 0.1 eV were 0.3 eV from measured ones on average, and anion vacancies' 0.5 eV."}}, "run_times": {"this_property": ["Our DFT code, r²SCAN single point (4 atoms, 6×6×6 k-mesh): 5 s on 4 vCPUs (Intel Xeon).", "Our DFT code, HSE06 single point (4 atoms, 6×6×6 k-mesh): 8 s on 16 vCPUs (Intel Xeon).", "Our DFT code, r²SCAN single point with band energies (4 atoms, 7×7×7 k-mesh, bands at 4 k-points): 5 s on 4 vCPUs (Intel Xeon).", "Our DFT code, r²SCAN DFPT Γ-point phonons, permittivity and Born charges with their ground state (4 atoms, 9×9×9 k-mesh, 14×14×14 k-mesh for the density and further k-points of its own for the field's response): 35 s on 4 vCPUs (AMD EPYC).", "pydefect, finite-size charge corrections, 35 runs: 2 to 4 s each on 4 vCPUs, summing to 74 s.", "Its runs, timed or not, include those on the perfect crystal, and the semilocal search for the defect's structures."]}}